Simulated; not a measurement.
{"formula": "BaMgMo2O8", "space_group": "P-3m1", "property": "orbital make-up of the electronic states", "method": {"name": "r²SCAN, with Löwdin's projections of the states", "program": "our DFT code", "known_error": "In our tests on 61 crystals, our DFT code and VASP agreed within 0.05 eV on a centre and 1 point on a share nine times in ten, but another choice of orbitals often changes a share by 10 to 60% of itself, and typically moves a centre by 0.1 eV, or by 0.3 for an early metal's d and 0.7 for a metal's p."}, "notes": ["Our DFT code projects the states on free atoms' orbitals, made orthogonal by Löwdin's method, and our own script averages over energy, so counts and shares are approximate.", "A shell's centre is the mean energy of the middle 80% of its filled states, over all its element's atoms, and its marks are the means around their 10% and 90% points. Its count includes its share of the bonds, so a formally empty shell has one too.", "What a shell has below the lowest energy that is counted, as in the 2s bands of N, O and F, is left out, so its count can be short.", "Energies are from the valence-band top, and states are counted down to −12 eV, or −17 for Ba 5p. A shell may have gaps between its marks, so its centre is a mean and needn't be a level. Weight in a distant band can pull a mark far out, and the centre too.", "The shares of the highest filled and the lowest empty state are means over any states that are degenerate with them. Those within 0.3 eV can differ, since a flatter band nearby can outweigh that state.", "The rest of the states lies in shells that aren't named, such as most elements' outer s, or in no orbital, as between the atoms. Most metals' empty p shells aren't projected on, so their neighbours' counts and shares take in part of that weight.", "The empty d shell of Ba is projected on for the shares, and not for the counts.", "The d shell of Ba is wide enough to take in part of the neighbours' states, so its weight in the filled states can be too high.", "These states are calculated without spin–orbit coupling, which would split Ba 5p.", "The remaining notes are on the crystal's structure and ground state.", "In a wide-gap oxide of Ti, V, Nb, Ta, Mo or W, the gap in r²SCAN is typically 0 to 15% below the measured edge of absorption, by our tests."], "values": {"filled_shells": {"Ba 5p": {"electrons_per_atom": 5.9, "centre_eV": -10.21, "lower_mark_eV": -10.3, "upper_mark_eV": -9.5}, "Mo 4d": {"electrons_per_atom": 3.4, "centre_eV": -3.48, "lower_mark_eV": -4.2, "upper_mark_eV": -2.9}, "O 2p": {"electrons_per_atom": 4.9, "centre_eV": -1.81, "lower_mark_eV": -3.9, "upper_mark_eV": -0.4}}, "shares_within_0.3_eV_of_the_valence_band_top_percent": {"O 2p": 98, "the rest": 1}, "shares_within_0.3_eV_of_the_conduction_band_bottom_percent": {"Mo 4d": 56, "O 2p": 37, "Ba 5d": 1, "the rest": 6}, "shares_of_the_highest_filled_state_percent": {"O 2p": 99, "the rest": 1}, "shares_of_the_lowest_empty_state_percent": {"Mo 4d": 54, "O 2p": 34, "Ba 5d": 1, "the rest": 10}}, "structure": {"cell": {"a": 5.715, "c": 7.141}, "sites": [["Ba", "1a", 0, 0, 0], ["Mg", "1b", 0, 0, 0.5], ["Mo", "2d", "1/3", "2/3", 0.247], ["O", "2d", "1/3", "2/3", 0.0018], ["O", "6i", 0.1626, 0.8374, 0.3199]], "relaxed_in": "r²SCAN", "starting_structure": "a calculated one from the Alexandria database"}, "ground_state": {"method": "r²SCAN", "program": "our DFT code", "energy_above_hull_meV_per_atom": 19, "magnetic_order": "none"}, "notes_on_the_results": {"notes": ["The highest energy at which Ba 5p holds most of the states is −10.02 eV, and the next band begins 5.35 eV above that."]}, "run_times": {"this_property": ["Our DFT code, r²SCAN single point with density of states, 2 runs (12 atoms, 100 k-points, 968-point k-mesh for the density of states): 11 to 13 s each on 16 vCPUs (AMD EPYC).", "Of these, the runs added for the analysis of the shells (methods run: r²SCAN) used 2.9 vCPU-minutes.", "Of these, the runs added for the analysis of the band edges (methods run: r²SCAN) used 3.5 vCPU-minutes.", "A calculation may also rest on runs that weren't added for it."]}}